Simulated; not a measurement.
{"formula": "CaCu5Si2", "space_group": "Immm", "property": "orbital make-up of the electronic states", "method": {"name": "r²SCAN, with Löwdin's projections of the states", "program": "our DFT code", "known_error": "In our tests on 61 crystals, our DFT code and VASP agreed within 0.05 eV on a centre and 1 point on a share nine times in ten, but another choice of orbitals often changes a share by 10 to 60% of itself, and typically moves a centre by 0.1 eV, or by 0.3 for an early metal's d and 0.7 for a metal's p."}, "notes": ["Our DFT code projects the states on free atoms' orbitals, made orthogonal by Löwdin's method, and our own script averages over energy, so counts and shares are approximate.", "A shell's centre is the mean energy of the middle 80% of its filled states, over all its element's atoms, and its marks are the means around their 10% and 90% points. Its count includes its share of the bonds, so a formally empty shell has one too.", "Energies are from the Fermi level, and states are counted down to −12 eV, or −17 for Si 3p. A shell may have gaps between its marks, so its centre is a mean and needn't be a level. Weight in a distant band can pull a mark far out, and the centre too.", "Densities of states are of both spins, and are converged to about 5%, except beside narrow peaks and in dips. Those at the Fermi level are averaged over about 0.1 eV, so beside a steep edge they take in its tail.", "The rest of the states lies in shells that aren't named, such as most elements' outer s, or in no orbital, as between the atoms. Most metals' empty p shells aren't projected on, so their neighbours' counts and shares take in part of that weight.", "The empty d shell of Ca is projected on for the shares, and not for the counts.", "The d shell of Ca is wide enough to take in part of the neighbours' states, so its weight at the Fermi level can be too high."], "structure": {"cell": {"a": 3.847, "b": 6.71, "c": 9.111}, "sites": [["Ca", "2a", 0, 0, 0], ["Cu", "2d", 0.5, 0, 0.5], ["Cu", "8l", 0, 0.1814, 0.35], ["Si", "4j", 0.5, 0, 0.2493]], "relaxed_in": "r²SCAN", "starting_structure": "a calculated one from the Alexandria database"}, "values": {"filled_shells": {"Cu 3d": {"electrons_per_atom": 9.7, "centre_eV": -3.36, "lower_mark_eV": -4.6, "upper_mark_eV": -2.3}, "Si 3p": {"electrons_per_atom": 3.6, "centre_eV": -3.41, "lower_mark_eV": -6.1, "upper_mark_eV": -0.6}}, "states_at_the_fermi_level_per_eV_per_atom": 0.36, "mean_states_per_eV_per_atom_in_ranges_from_the_fermi_level": {"−1.5 to 0 eV": 0.46, "−0.3 to 0 eV": 0.38, "0 to 0.3 eV": 0.32, "0 to 1.5 eV": 0.28}, "shares_at_the_fermi_level_percent": {"Si 3p": 38, "Cu 3d": 22, "Ca 3d": 14, "the rest": 27}, "states_at_the_fermi_level_per_eV_per_atom_of_its_element": {"Ca 3d": 0.39, "Cu 3d": 0.13, "Si 3p": 0.54}}, "ground_state": {"method": "r²SCAN", "program": "our DFT code", "energy_above_hull_meV_per_atom": 62, "magnetic_order": "none"}, "notes_on_the_results": {"notes": ["Within 1.5 eV of the Fermi level the density of states, per eV and atom and averaged over about 0.1 eV, is highest (0.58) at −1.45 eV. Within 1.5 eV of the Fermi level it is lowest (0.22) at the upper end of that range."]}, "run_times": {"this_property": ["Our DFT code, r²SCAN single point with density of states, 2 runs (8 atoms, 11×11×11 k-mesh, 20×20×20 k-mesh for the density of states): 42 to 50 s each on 16 vCPUs (AMD EPYC).", "Of these, the runs added for the analysis of the shells (methods run: r²SCAN) used 13 vCPU-minutes.", "Of these, the runs added for the analysis of the Fermi level (methods run: r²SCAN) used 11 vCPU-minutes.", "A calculation may also rest on runs that weren't added for it."]}}